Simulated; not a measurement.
{"formula": "Ag6MgF12", "space_group": "R-3", "property": "band gap", "method": {"name": "HSE06, without phonons or spin–orbit coupling", "program": "dft", "known_error": "In our tests HSE06 and r²SCAN disagreed on which magnets are half-metals, as on Co₂MnSi and Co₂FeSi, and we have no test of one spin's gap against measurement."}, "notes": ["HSE06 exaggerates a metal's splitting of the spins, and can make a half-metal of one that really has no such gap, or no moments.", "The calculation keeps the crystal's symmetry, so it could miss a gap that needs orbitals or charges to order, or atoms to pair.", "The remaining notes are on the crystal's structure and ground state.", "Without a U, r²SCAN can turn an insulating oxide or halide with moments into a metal.", "r²SCAN can give a metal moments that are too large, or that the real one lacks, and can choose the wrong order."], "structure": {"cell": {"a": 10.106, "c": 9.085}, "sites": [["Ag", "18f", 0.0547, 0.2565, 0.6573], ["Mg", "3a", 0, 0, 0], ["F", "18f", 0.0199, 0.2389, 0.4095], ["F", "18f", 0.0426, 0.1836, 0.8829]], "relaxed_in": "r²SCAN", "starting_structure": "a calculated one from the Alexandria database"}, "values": {"band_gap_eV": 0.0, "gap_of_one_spin_eV": 4.6, "sizes_of_the_largest_moments_within_atomic_spheres_μB": {"Ag": 0.44, "F": 0.16}}, "ground_state": {"method": "r²SCAN", "program": "dft", "energy_above_hull_meV_per_atom": 25, "band_gap_eV": 0.0, "magnetic_order": "ferromagnetic"}, "notes_on_the_results": {"notes": ["It is a half-metal in HSE06: the majority spin has a gap of 4.60 eV, with the Fermi level about 1.7 eV above the gap's lower edge.", "In r²SCAN it is a half-metal too."]}, "run_times": {"this_property": ["HSE06 single point with band energies (19 atoms, 4×4×4 k-mesh, bands at 11 k-points, spin-polarised): 8.8 min on 16 vCPUs (AMD EPYC).", "HSE06 single point with band energies (19 atoms, 4×4×4 k-mesh, bands at 11 k-points, spin-polarised): 5.4 min on 32 vCPUs (AMD EPYC).", "PBEsol+U single point, 2 runs (19 atoms, 3×3×3 k-mesh, spin-polarised): 11 to 12 s each on 4 vCPUs (AMD EPYC).", "PBEsol+U search for the lowest filling of the orbitals (19 atoms, 3×3×3 k-mesh, spin-polarised, light settings): 43 s on 4 vCPUs (AMD EPYC).", "Together these used 5.3 vCPU-hours."]}}